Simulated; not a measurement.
{"formula": "RbTl2NpF8", "space_group": "I-4m2", "property": "electric field gradients and quadrupole couplings", "method": {"name": "r²SCAN+U (U = 1 eV on Np)", "program": "dft", "known_error": "In our tests on 74 crystals, none a known magnet or with a U, 83 quadrupole couplings lay typically 10% from the measured ones, but small ones can be far off, and in four salts with nearly degenerate d orbitals Fe's Mössbauer splittings were mostly 1.6 to 3 times too large."}, "notes": ["The gradients are for atoms at rest. Vzz is the tensor's principal value of largest size. A coupling is the size of eQVzz/h, for the isotope's tabulated quadrupole moment Q (Stone, IAEA, INDC(NDS)-0833, 2021). A site's number counts its element's sites in the structure's order.", "Spin–orbit coupling is left out, which can move the gradients at and beside Tl and Np. In our tests it moved some heavy elements' by next to nothing, and Bi's in Bi₂Se₃ by over half.", "We haven't compared a gradient at Tl1 and Tl2 with measurement, so the known error doesn't cover it.", "The gradients are those of the magnetic state, whose order, uneven filling of the orbitals or slight distortion can give a site a gradient or an asymmetry that the structure's symmetry forbids. Where it makes a site's atoms differ, the largest is given. An NQR line leaves out the hyperfine field of that order, which would split it.", "The remaining notes are on the crystal's structure and ground state.", "The ground state's moments on neptunium are the spins alone, without the orbital moments that spin–orbit coupling brings. The real moments on neptunium, and their order, may be quite different, or they may vanish.", "With spin–orbit coupling a gap in r²SCAN+U is usually too narrow, so it needn't be nearer the real one than the gap without.", "r²SCAN+U can choose the wrong magnetic order, or give one to a crystal that really has none."], "caution": "The crystal's structure or ground state is in some doubt; see the notes after the results.", "structure": {"cell": {"a": 6.117, "c": 12.177}, "sites": [["Rb", "2a", 0, 0, 0], ["Tl", "2b", 0, 0, 0.5], ["Tl", "2c", 0, 0.5, 0.25], ["Np", "2d", 0, 0.5, 0.75], ["F", "16j", 0.2065, 0.2928, 0.6455]], "relaxed_in": "r²SCAN+U (U = 1 eV on Np)", "starting_structure": "a calculated one from the Alexandria database"}, "values": {"sites": {"Rb": {"Vzz_1e21_V_per_m2": -2.93, "asymmetry": 0.08, "Vzz_axis": "along c", "isotope": "87Rb", "quadrupole_coupling_size_MHz": 9.47, "highest_NQR_line_MHz": 4.74}, "Tl1": {"Vzz_1e21_V_per_m2": -4.16, "asymmetry": 0.12}, "Tl2": {"Vzz_1e21_V_per_m2": 7.8, "asymmetry": 0.05}, "Np": {"Vzz_1e21_V_per_m2": null}, "F": {"Vzz_1e21_V_per_m2": 6.72, "asymmetry": 0.26}}}, "ground_state": {"method": "r²SCAN+U", "program": "dft", "energy_above_hull_meV_per_atom": 69, "magnetic_order": "ferromagnetic", "kind_of_order_is_decided_in_this_method": false}, "notes_on_the_results": {"notes": ["In 10²¹ V/m², Vzz comes out as −18.8 (asymmetry 0.09) at Np. That isn't given as a value, since the f shell may be partly filled, and this calculation can't be relied on for which of its orbitals are filled.", "The remaining notes are on the crystal's structure and ground state.", "The magnetic order is undecided, since the lowest states are too close to rank with confidence.", "The gap depends on the order: in r²SCAN+U and on the same k-points, another state, with opposed spins and no net moment, has a gap that is 0.17 eV wider.", "An order of the f orbitals strains the crystal by up to 0.2%, which is averaged out in the structure that is given.", "The electrons with a U may settle in several states, and this is the lowest that a search found in this cell."]}, "run_times": {"this_property": ["r²SCAN+U single point with electric field gradients (12 atoms, 6×6×6 k-mesh, spin-polarised): 27 s on 16 vCPUs (Intel Xeon)."]}}